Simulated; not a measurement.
{"formula": "SrCa2Mg2In2", "space_group": "R-3m", "property": "relaxed structure and formation energy", "method": {"name": "r²SCAN", "program": "dft", "known_error": "On alloys and other crystals with few anions or none in our tests, it missed measured formation enthalpies by 0.05 eV per atom and volumes by 1.5% on average. Its competing phases and elements may have used any of our builds. Put on one zero, their energies agreed within 0.13 meV per atom in nine of ten, but about one magnetic run in fifty ended in another state."}, "notes": ["A learned potential took the relaxation's first steps, and DFT finished it. No distortion of lower symmetry was looked for, except any that an order of spins or orbitals brings, so the crystal may be unstable against one.", "The hull is built from a list of measured and predicted phases of these elements, in the same method. Most of those were relaxed by a learned potential and then loosely by DFT, which in a few left the potential's cell as it was.", "The states at the Fermi level are averaged over about 0.1 eV.", "The formation energy is relative to fcc Sr (ferromagnetic in r²SCAN, unlike the real metal; the moments lower that metal by about 8 meV per Sr atom), fcc Ca, hcp Mg and tetragonal In.", "Our list of phases has no other structure of this formula, so none was compared."], "structure": {"cell": {"a": 5.096, "c": 29.238}, "sites": [["Sr", "3a", 0, 0, 0], ["Ca", "6c", 0, 0, 0.1307], ["Mg", "6c", 0, 0, 0.4076], ["In", "6c", 0, 0, 0.2519]], "relaxed_in": "r²SCAN", "before_relaxation": {"source": "a calculated one from the Alexandria database", "space_group": "R-3m", "cell": {"a": 5.114, "c": 29.14}, "sites": [["Sr", "3a", 0, 0, 0], ["Ca", "6c", 0, 0, 0.1309], ["Mg", "6c", 0, 0, 0.4066], ["In", "6c", 0, 0, 0.2532]]}}, "values": {"formation_energy_eV_per_atom": -0.369, "energy_above_hull_meV_per_atom": 30, "cohesive_energy_eV_per_atom": 2.39, "band_gap_eV": 0.0, "states_at_fermi_level_per_eV_per_atom": 0.25, "unenhanced_sommerfeld_coefficient_mJ_per_K2_per_mol_of_atoms": 0.58, "density_g_per_cm3": 3.38, "volume_Å3_per_atom": 31.32, "magnetic_order": "none", "dimensions_of_bonding": 3, "is_polar": false, "nearest_neighbours_Å": {"Mg–In": 2.95, "Ca–In": 3.28, "Sr–Mg": 3.66}, "neighbours": {"Sr": "6 Mg at 3.66 Å, 6 In at 3.79 Å and 2 Ca at 3.82 Å", "Ca": "4 In (3 at 3.28 and 1 at 3.54 Å), 3 Mg at 3.37 Å, 3 Ca at 3.62 Å and 1 Sr at 3.82 Å", "Mg": "3 In at 2.95 Å, 3 Ca at 3.37 Å and 3 Sr at 3.66 Å", "In": "3 Mg at 2.95 Å, 4 Ca (3 at 3.28 and 1 at 3.54 Å) and 3 Sr at 3.79 Å"}, "lowest_mixture_of_other_formulas": [{"formula": "SrMgIn", "space_group": "P4/nmm", "share_of_atoms": 0.429, "formation_energy_eV_per_atom": -0.428, "structure_is_by_analogy": true}, {"formula": "Ca2In", "space_group": "Pnma", "share_of_atoms": 0.286, "formation_energy_eV_per_atom": -0.468, "structure_is_from": "the Materials Project"}, {"formula": "Ca2Mg3In", "space_group": "P6_3/mmc", "share_of_atoms": 0.286, "formation_energy_eV_per_atom": -0.287, "structure_is_from": "our own calculations"}], "energy_above_that_mixture_meV_per_atom": 30}, "notes_on_the_results": {"notes": ["No moments survive from a start with parallel spins.", "It has no gap, as the valence and conduction bands overlap, by at least 0.55 eV."]}, "run_times": {"relaxation_and_ground_state": ["The learned potential PET-MAD, first guess at the structure, which DFT may not use (7 atoms): 13 s on 4 vCPUs (AMD EPYC).", "r²SCAN single point, 4 runs (7 atoms): from 10 s (196 k-points, light settings) to 15 s (400 k-points) on 4 vCPUs (AMD EPYC), summing to 53 s.", "r²SCAN relaxation (7 atoms, 242 k-points, 6 steps): 10 s on 16 vCPUs (AMD EPYC).", "r²SCAN single point with band energies, 2 runs (7 atoms, 256 k-points): 7 s (bands at 150 k-points) and 12 s (bands at 397 k-points) on 16 vCPUs (AMD EPYC).", "r²SCAN single point with band energies (7 atoms, 256 k-points, bands at 8 k-points): 13 s on 4 vCPUs (AMD EPYC).", "Together these used 13 vCPU-minutes."]}}